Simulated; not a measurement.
{"formula": "Tl2ZnBr3Cl", "space_group": "P2_1/m", "property": "orbital make-up of the electronic states", "method": {"name": "r²SCAN+rVV10, with Löwdin's projections of the states", "program": "our DFT code", "known_error": "In our tests on 61 crystals, our DFT code and VASP agreed within 0.05 eV on a centre and 1 point on a share nine times in ten, but another choice of orbitals often changes a share by 10 to 60% of itself, and typically moves a centre by 0.1 eV, or by 0.3 for an early metal's d and 0.7 for a metal's p."}, "notes": ["Our DFT code projects the states on free atoms' orbitals, made orthogonal by Löwdin's method, and our own script averages over energy, so counts and shares are approximate.", "A shell's centre is the mean energy of the middle 80% of its filled states, over all its element's atoms, and its marks are the means around their 10% and 90% points. Its count includes its share of the bonds, so a formally empty shell has one too.", "In our tests against measurement (in arXiv:1505.05245 and arXiv:2007.11150), r²SCAN put the d states of Zn and Cd 1.6 to 3.2 eV too high.", "Energies are from the valence-band top, and states are counted down to −17 eV. A shell may have gaps between its marks, so its centre is a mean and needn't be a level. Weight in a distant band can pull a mark far out, and the centre too.", "The shares of the highest filled and the lowest empty state are means over any states that are degenerate with them. Those within 0.3 eV can differ, since a flatter band nearby can outweigh that state.", "The rest of the states lies in shells that aren't named, such as most elements' outer s, or in no orbital, as between the atoms. Most metals' empty p shells aren't projected on, so their neighbours' counts and shares take in part of that weight.", "These states are calculated without spin–orbit coupling, which would split Br 4p and Tl 6p.", "The remaining notes are on the crystal's structure and ground state.", "Without spin–orbit coupling, the gap in r²SCAN+rVV10 of a halide of Tl or Pb is typically about 10% too narrow.", "With spin–orbit coupling a gap in r²SCAN+rVV10 is usually too narrow, so it needn't be nearer the real one than the gap without."], "values": {"filled_shells": {"Tl 6s": {"electrons_per_atom": 2.0, "centre_eV": -3.4, "lower_mark_eV": -4.7, "upper_mark_eV": -0.5}, "Tl 6p": {"electrons_per_atom": 0.8, "centre_eV": null, "lower_mark_eV": null, "upper_mark_eV": -1.1}, "Zn 3d": {"electrons_per_atom": 10.0, "centre_eV": -5.74, "lower_mark_eV": -5.9, "upper_mark_eV": -4.8}, "Br 4p": {"electrons_per_atom": 5.5, "centre_eV": -1.64, "lower_mark_eV": -4.0, "upper_mark_eV": -0.5}, "Cl 3p": {"electrons_per_atom": 5.6, "centre_eV": -2.06, "lower_mark_eV": -4.3, "upper_mark_eV": -1.1}}, "shares_within_0.3_eV_of_the_valence_band_top_percent": {"Br 4p": 68, "Tl 6s": 23, "Cl 3p": 6, "Tl 6p": 1, "Zn 3d": 1, "the rest": 1}, "shares_within_0.3_eV_of_the_conduction_band_bottom_percent": {"Tl 6p": 79, "Br 4p": 5, "Cl 3p": 1, "the rest": 14}, "shares_of_the_highest_filled_state_percent": {"Br 4p": 68, "Tl 6s": 24, "Cl 3p": 6, "Tl 6p": 1, "Zn 3d": 1, "the rest": 1}, "shares_of_the_lowest_empty_state_percent": {"Tl 6p": 85, "Br 4p": 4, "the rest": 11}}, "structure": {"cell": {"a": 6.816, "b": 7.292, "c": 9.29, "beta": 110.4}, "sites": [["Tl", "2e", 0.1965, 0.25, 0.034], ["Tl", "2e", 0.3024, 0.25, 0.5951], ["Zn", "2e", 0.7997, 0.25, 0.2126], ["Br", "2e", 0.5742, 0.25, 0.3595], ["Br", "4f", -0.0337, 0.4924, 0.7151], ["Cl", "2e", 0.6251, 0.25, 0.9559]], "relaxed_in": "r²SCAN+rVV10", "starting_structure": "a calculated one, made by putting other elements into a structure from the Materials Project or the Crystallography Open Database and relaxing it with the learned potential PET-OMat"}, "ground_state": {"method": "r²SCAN+rVV10", "program": "our DFT code", "energy_above_hull_meV_per_atom": 9, "magnetic_order": "none"}, "notes_on_the_results": {"notes": ["Part of Tl 6p lies far down, among the s bands, which pull its lower mark down to −14.2 eV, and can pull its centre too, which comes out at −4.37 eV, so neither is given as a value."]}, "run_times": {"this_property": ["Our DFT code, r²SCAN+rVV10 single point with density of states (14 atoms, 48 k-points, 504-point k-mesh for the density of states): 72 s on 16 vCPUs (Intel Xeon)."]}}